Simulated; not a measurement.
{"formula": "Zr2Ir5Si3", "space_group": "Cmc2_1", "property": "orbital make-up of the electronic states", "method": {"name": "r²SCAN, with Löwdin's projections of the states", "program": "our DFT code", "known_error": "In our tests on 61 crystals, our DFT code and VASP agreed within 0.05 eV on a centre and 1 point on a share nine times in ten, but another choice of orbitals often changes a share by 10 to 60% of itself, and typically moves a centre by 0.1 eV, or by 0.3 for an early metal's d and 0.7 for a metal's p."}, "notes": ["Our DFT code projects the states on free atoms' orbitals, made orthogonal by Löwdin's method, and our own script averages over energy, so counts and shares are approximate.", "A shell's centre is the mean energy of the middle 80% of its filled states, over all its element's atoms, and its marks are the means around their 10% and 90% points. Its count includes its share of the bonds, so a formally empty shell has one too.", "Energies are from the Fermi level, and states are counted down to −12 eV, or −17 for Zr 4d and Si 3p. A shell may have gaps between its marks, so its centre is a mean and needn't be a level. Weight in a distant band can pull a mark far out, and the centre too.", "Densities of states are of both spins, and are converged to about 5%, except beside narrow peaks and in dips. Those at the Fermi level are averaged over about 0.1 eV, so beside a steep edge they take in its tail.", "The rest of the states lies in shells that aren't named, such as most elements' outer s, or in no orbital, as between the atoms. Most metals' empty p shells aren't projected on, so their neighbours' counts and shares take in part of that weight.", "These states are calculated without spin–orbit coupling, which would split Ir 5d."], "structure": {"cell": {"a": 3.931, "b": 23.476, "c": 6.552}, "sites": [["Zr", "4a", 0, 0.0231, 0], ["Zr", "4a", 0, 0.3245, 0.027], ["Ir", "4a", 0, 0.097, 0.3601], ["Ir", "4a", 0, 0.2075, 0.2525], ["Ir", "4a", 0, 0.2068, 0.8362], ["Ir", "4a", 0, 0.3729, 0.5463], ["Ir", "4a", 0, 0.4443, 0.1649], ["Si", "4a", 0, 0.1119, 0.7473], ["Si", "4a", 0, 0.2674, 0.5433], ["Si", "4a", 0, 0.457, 0.7949]], "relaxed_in": "r²SCAN", "starting_structure": "a calculated one from the Alexandria database"}, "values": {"filled_shells": {"Zr 4d": {"electrons_per_atom": 3.1, "centre_eV": -3.37, "lower_mark_eV": -7.6, "upper_mark_eV": -0.8}, "Ir 5d": {"electrons_per_atom": 8.0, "centre_eV": -3.81, "lower_mark_eV": -6.4, "upper_mark_eV": -1.6}, "Si 3p": {"electrons_per_atom": 2.8, "centre_eV": -5.12, "lower_mark_eV": -7.5, "upper_mark_eV": -1.7}}, "states_at_the_fermi_level_per_eV_per_atom": 0.35, "mean_states_per_eV_per_atom_in_ranges_from_the_fermi_level": {"−1.5 to 0 eV": 0.39, "−0.3 to 0 eV": 0.34, "0 to 0.3 eV": 0.44, "0 to 1.5 eV": 0.56}, "shares_at_the_fermi_level_percent": {"Ir 5d": 58, "Zr 4d": 25, "Si 3p": 9, "the rest": 8}, "states_at_the_fermi_level_per_eV_per_atom_of_its_element": {"Zr 4d": 0.44, "Ir 5d": 0.41, "Si 3p": 0.11}}, "ground_state": {"method": "r²SCAN", "program": "our DFT code", "energy_above_hull_meV_per_atom": 87, "magnetic_order": "none"}, "notes_on_the_results": {"notes": ["Within 1.5 eV of the Fermi level the density of states, per eV and atom and averaged over about 0.1 eV, is highest (0.73) at +0.50 eV. Within 1.5 eV of the Fermi level it is lowest (0.17) at −0.65 eV."]}, "run_times": {"this_property": ["Our DFT code, r²SCAN single point with density of states (20 atoms, 486 k-points, 2,890-point k-mesh for the density of states): 4.1 min on 16 vCPUs (AMD EPYC)."]}}